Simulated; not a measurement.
{"formula": "LaSc", "space_group": "P4/mmm", "property": "electric field gradients and quadrupole couplings", "method": {"name": "r²SCAN", "program": "dft", "known_error": "In our tests on 74 crystals, 83 quadrupole couplings of various elements lay typically 10% from the measured ones, and within 25% four times in five, though small ones can be far off."}, "notes": ["The gradients are for atoms at rest. Vzz is the tensor's principal value of largest size. A coupling is the size of eQVzz/h, for the isotope's tabulated quadrupole moment Q (Stone, IAEA, INDC(NDS)-0833, 2021)."], "caution": "Some of these results are doubtful; see the notes after them.", "structure": {"cell": {"a": 3.814, "c": 4.236}, "sites": [["La", "1a", 0, 0, 0], ["Sc", "1d", 0.5, 0.5, 0.5]], "relaxed_in": "r²SCAN", "starting_structure": "a calculated one from the Alexandria database"}, "values": {"sites": {"La": {"Vzz_1e21_V_per_m2": -3.45, "asymmetry": 0.0, "isotope": "139La", "quadrupole_coupling_size_MHz": 17.2, "highest_NQR_line_MHz": 3.68}, "Sc": {"Vzz_1e21_V_per_m2": 1.48, "asymmetry": 0.0, "Vzz_axis": "along c", "isotope": "45Sc", "quadrupole_coupling_size_MHz": 7.89, "highest_NQR_line_MHz": 1.69}}}, "ground_state": {"method": "r²SCAN", "program": "dft", "energy_above_hull_meV_per_atom": 70, "magnetic_order": "none"}, "notes_on_the_results": {"notes": ["At La, a coarser mesh of k-points may change the gradient by up to a quarter, or by 0.04 × 10²¹ V/m² where it is small."]}, "run_times": {"this_property": ["r²SCAN single point with electric field gradients, 2 runs (2 atoms): 8 s (6,300 k-points) and 15 s (15,876 k-points) on 4 vCPUs (AMD EPYC)."]}}